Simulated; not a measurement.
{"subject": "Segregation of Al in place of Ni to the Σ5 (210)[001] symmetric tilt boundary of NiSi2 (fluorite)", "series": ["Guests in place of Ni at the Σ5 (210)[001] symmetric tilt boundary of NiSi2 (fluorite), in which the guest changes", "Al in place of Ni at the grain boundaries of NiSi2 (fluorite), in which the boundary changes"], "method": "Plane-wave PAW r²SCAN, at a cutoff of 480 eV, with no spin–orbit coupling, zero-point energy or entropy. The periodic cell has 252 sites and one guest for every 1.30 nm² of the boundary, 10.8 Å from its images. Its size is fixed, and its second boundary, whose atoms are held, is 12.9 Å away. The learned potential PET-MAD proposed forms at the boundary from 66 starts. r²SCAN relaxed 8 of those forms, mostly the likeliest to be lowest. The perfect crystal, in a cell of 96 sites, was searched likewise. Throughout, the perfect crystal included, the guest replaces one Ni atom. It may prefer another sort of site, which isn't compared here. A guest beside a vacancy wasn't tried, and a large one may lie lower there. Relaxations ran to 0.015 eV/Å, looser than the program's default, on 3 k-points with a Gaussian smearing of 0.25 eV. Each energy is a single point on 19 k-points, at a smearing of 0.15 eV, with a search for lower electronic states, extrapolated to no smearing. In those the program solves a few k-points and interpolates to the rest, which isn't its default, and the search's trials take a coarser mesh. The other cells' meshes are about as dense. The other methods are such single points on r²SCAN's lowest structures, scaled to their own volume of NiSi2: PBEsol (360 eV, lengths × 1.0007) and RPBE (360 eV, lengths × 1.0174). Neighbours are an element's atoms up to 1.25 times as far as its nearest. A segregation energy is a form's energy less that of the guest's lowest form in the perfect crystal, so a negative one means that the boundary binds it. Whether the guest would dissolve or precipitate isn't tested.", "known_errors": "In our tests on 6 cases in conducting compounds, twice the area moved the lowest segregation energy by 0.03 eV on average (3% of the mean size, and at most 0.05 eV), and the change in the work of separation by 0.02 eV on average (2% of the mean size, and at most 0.03 eV). Harder searches on other potentials found a form over 0.05 eV lower, in the bulk or at the boundary, in 1 of 20 random cases, and on the faces in 1 of 20. The wider cells were of NiAl, RuAl and TiN, the searches were in those, ZrN and TaN, and neither had a silicide or an antisite. ", "lab_check": "Too few measurements could be compared to pass or fail our segregation energies in conducting compounds. Against the only one, a loosely measured free energy in NiAl, r²SCAN bound the guest too strongly, by 438% of the measured size.", "clean_boundary": {"method": "r²SCAN", "crystal": "fluorite", "sigma": 5, "disorientation_deg": 36.87, "energy_J_m2": 0.953, "excess_volume_A": 0.22, "roomiest_hole_radius_A": 2.45, "roomiest_hole_radius_in_the_bulk_A": 2.33, "repeat_in_coincidence_cells": 2, "found_by": "A search of 6,243 trials on interatomic potentials, ranked by the learned PET-MAD, varied the grains' slide, the boundary's number of atoms and its repeat, at the crystal's composition. r²SCAN relaxed the lowest candidates, and this is the lowest of those that ended soundly, or the simplest that ties with it. Another form lies within 3% of its energy."}, "in_the_perfect_crystal": [{"form": "in place of Ni", "r²SCAN": {"site_without_the_guest": {"neighbours": "8 Si at a mean 2.33 Å", "Voronoi_volume_A3": 11.0}, "guest_to_neighbours_A": {"Si": [2.47, 2.47, 2.47, 2.47, 2.47, 2.47, 2.47, 2.47]}, "guest_Voronoi_volume_A3": 13.0, "largest_move_of_the_host_A": 0.14, "guest_Bader_charge_e": 2.19}}], "at_the_boundary": [{"form": "in place of Ni, 1.4 Å from the plane", "such_places_per_nm2": 1.54, "r²SCAN": {"site_without_the_guest": {"neighbours": "6 Si at a mean 2.40 Å and 3 Ni at a mean 2.51 Å", "Voronoi_volume_A3": 12.4}, "guest_to_neighbours_A": {"Ni": [2.33, 2.42, 2.5], "Si": [2.4, 2.56, 2.57, 2.62, 2.69, 2.7]}, "guest_Voronoi_volume_A3": 14.5, "largest_move_of_the_host_A": 0.3, "guest_Bader_charge_e": 2.11, "segregation_energy_eV": -1.96}}, {"form": "in place of Ni, 0.4 Å from the plane (the roomiest site)", "such_places_per_nm2": 1.54, "r²SCAN": {"site_without_the_guest": {"neighbours": "9 Si at a mean 2.49 Å", "Voronoi_volume_A3": 12.9}, "guest_to_neighbours_A": {"Si": [2.44, 2.52, 2.53, 2.63, 2.65, 2.65, 2.69, 2.71, 2.74]}, "guest_Voronoi_volume_A3": 15.1, "largest_move_of_the_host_A": 0.27, "guest_Bader_charge_e": 1.98, "segregation_energy_eV": -1.36}}, {"form": "in place of Ni, on the plane", "such_places_per_nm2": 1.54, "r²SCAN": {"site_without_the_guest": {"neighbours": "8 Si at a mean 2.45 Å and 1 Ni at a mean 2.59 Å", "Voronoi_volume_A3": 12.6}, "guest_to_neighbours_A": {"Ni": [2.42], "Si": [2.48, 2.51, 2.52, 2.55, 2.59, 2.62, 2.72, 2.79]}, "guest_Voronoi_volume_A3": 14.5, "largest_move_of_the_host_A": 0.29, "guest_Bader_charge_e": 2.07, "segregation_energy_eV": -1.32}}, {"form": "in place of Ni, 2.0 Å from the plane", "such_places_per_nm2": 1.54, "r²SCAN": {"site_without_the_guest": {"neighbours": "7 Si at a mean 2.29 Å", "Voronoi_volume_A3": 11.6}, "guest_off_that_site_A": 1.0, "guest_to_neighbours_A": {"Si": [2.48, 2.53, 2.54, 2.56, 2.57, 2.58], "Ni": [2.59, 3.13]}, "guest_Voronoi_volume_A3": 15.7, "largest_move_of_the_host_A": 1.15, "guest_Bader_charge_e": 2.0, "segregation_energy_eV": -0.3}}, {"form": "in place of Ni, 1.6 Å from the plane", "such_places_per_nm2": 1.54, "r²SCAN": {"site_without_the_guest": {"neighbours": "7 Si at a mean 2.29 Å", "Voronoi_volume_A3": 11.7}, "guest_off_that_site_A": 0.32, "guest_to_neighbours_A": {"Si": [2.39, 2.43, 2.43, 2.49, 2.52, 2.55, 2.61]}, "guest_Voronoi_volume_A3": 14.7, "largest_move_of_the_host_A": 0.31, "guest_Bader_charge_e": 2.01, "segregation_energy_eV": -0.21}}, {"form": "in place of Ni, 1.9 Å from the plane", "such_places_per_nm2": 1.54, "r²SCAN": {"site_without_the_guest": {"neighbours": "8 Si at a mean 2.35 Å", "Voronoi_volume_A3": 11.2}, "guest_to_neighbours_A": {"Si": [2.44, 2.47, 2.47, 2.48, 2.5, 2.57, 2.57, 2.58], "Ni": [3.33, 3.75, 3.77, 3.8, 3.87, 3.87, 3.89, 3.89]}, "guest_Voronoi_volume_A3": 13.7, "largest_move_of_the_host_A": 0.3, "guest_Bader_charge_e": 2.09, "segregation_energy_eV": -0.08}}, {"form": "in place of Ni, 3.2 Å from the plane (the tightest site)", "such_places_per_nm2": 1.54, "r²SCAN": {"site_without_the_guest": {"neighbours": "7 Si at a mean 2.29 Å and 1 Ni at a mean 2.43 Å", "Voronoi_volume_A3": 10.7}, "guest_to_neighbours_A": {"Ni": [2.32], "Si": [2.4, 2.42, 2.46, 2.46, 2.48, 2.49, 2.49]}, "guest_Voronoi_volume_A3": 12.8, "largest_move_of_the_host_A": 0.31, "guest_Bader_charge_e": 2.14, "segregation_energy_eV": -0.03}}], "lowest_form": {"segregation_energy_eV": {"r²SCAN": -1.96, "PBEsol": -1.79, "RPBE": -1.59}, "agreement": "The methods agree on the sign. In r²SCAN, PBEsol and RPBE the boundary binds the guest. They span 0.37 eV, or 19% of the largest."}, "cohesion": {"method": "The cell is parted at the weakest cut that was found for the clean boundary (others may be as weak) by 13 Å of vacuum, with a dipole correction, and relaxed. The change in the work of separation is the guest's energy on the faces less that in its lowest form at the boundary (Rice and Wang's measure), so a positive one strengthens it and a negative one embrittles it. This is ideal brittle parting, with no plasticity, and it matters only as far as the guest gathers there. r²SCAN relaxed 3 of the potential's forms on the faces.", "lab_check": "Too few measurements could be compared to pass or fail our changes to cohesion in conducting compounds. r²SCAN had the right sign for 0 of 2 guests that mechanical tests find to strengthen NiAl's boundaries, or for 2 of 2 with the guest left where the cut finds it. No other compound was checked.", "doubts": ["Some of these results are doubtful; see the notes after them."], "with_the_guest_in_its_lowest_form_on_or_just_under_either_face": {"form": "in place of Ni, 1.0 Å beneath the outermost plane of a face, though open to the vacuum", "r²SCAN": {"site_without_the_guest": {"neighbours": "4 Si at a mean 2.33 Å and 2 Ni at a mean 2.50 Å"}, "guest_off_that_site_A": 0.66, "guest_to_neighbours_A": {"Ni": [2.4, 2.42], "Si": [2.61, 2.61, 2.68, 2.72, 3.0, 3.24]}, "largest_move_of_the_host_A": 0.22, "guest_Bader_charge_e": 1.72, "change_in_work_function_eV": -0.11, "segregation_energy_eV": -2.85}, "change_in_work_of_separation_eV_per_guest": {"r²SCAN": -0.89, "PBEsol": -0.98, "RPBE": -0.68}, "at_this_coverage": {"r²SCAN": {"J_m2": -0.11, "percent_of_the_clean_work": -5.2}}, "agreement": "The methods agree on the sign. In r²SCAN, PBEsol and RPBE it lowers the work of separation of the boundary. They span 0.30 eV, or 31% of the largest."}, "with_the_guest_left_where_that_cut_finds_it": "the same form", "notes_on_the_results": {"doubts": ["Relaxed again without the guest, the host of the lowest form on the faces ends in another form, 0.18 eV below the clean parted cell in r²SCAN. The guest's energies there count from that host. If it takes that form only once the guest has gone, they're too high by as much."]}}, "structure": {"about": "The lowest form at the boundary, relaxed in r²SCAN, in Å, from the guest outwards. The boundary is normal to z.", "cell": [[10.772, 0.0, 0.0], [5.386, 12.044, 0.0], [0.0, 0.0, 25.739]], "atoms": "Al 0.00 0.00 0.00; Ni -1.36 0.57 1.80; Si 0.24 0.01 -2.39; Ni 1.40 -1.87 0.64; Ni 1.36 1.82 -1.04; Si -0.06 -2.30 -1.14; Si 0.06 2.34 1.07; Si 2.61 0.06 -0.04; Si 0.02 -1.25 2.38; Si -2.70 0.02 0.03; Si -2.48 -2.33 -1.13; Si -2.80 0.00 -2.32; Si 2.70 2.37 1.02; Si -2.67 2.37 1.10; Si 2.73 -2.26 -1.20; Si 0.02 1.20 3.55; Ni 1.30 -1.98 -2.96; Si 2.71 -1.23 2.37; Si -2.70 -1.23 2.41; Si 0.00 -3.68 1.06; Si 0.02 3.73 -1.20; Si 0.06 2.31 -3.32; Ni -1.32 0.51 -3.99; Ni 1.41 2.96 2.86; Ni -1.24 4.11 0.68; Ni -1.36 -3.06 2.88; Ni -3.95 1.81 -0.87; Ni 1.36 -0.60 4.18; Ni -4.00 -1.85 0.60; Ni 4.07 0.57 1.72; Si 4.08 -0.32 -1.87; Si 2.72 1.18 3.52; Si -2.69 1.21 3.56; Si -2.62 -3.69 1.02; Ni -1.17 -4.39 -0.99; Si 2.68 2.19 -3.25; Si 2.68 3.76 -1.21; Si 2.74 -3.82 0.94; Si 0.00 -1.30 -4.67; Si -2.78 2.26 -3.29; Si -2.75 3.89 -1.04; Si -0.05 -3.77 -3.31; Ni -1.44 4.03 -2.94; Ni -3.87 -1.98 -2.90; Si -5.26 0.07 -0.04; Si 0.00 -2.41 4.70; Si 0.05 4.80 2.38; Si 2.72 -1.27 -4.58; Si -2.64 -1.32 -4.66; Si -2.58 -3.88 -3.22; Ni 4.09 0.47 -3.94; Si 2.77 -3.73 -3.32; Ni -4.04 2.98 2.88; Ni -1.33 1.84 5.33; Ni -4.06 -0.59 4.18; Ni 1.27 -5.41 1.89; Ni 4.09 4.20 0.61; Si 0.02 1.14 -5.79; Si 0.03 3.61 4.68; Si 2.72 -2.43 4.68; Si -2.70 -2.42 4.70; Si 0.01 0.04 5.97; Si -5.39 -2.28 -1.23; Si -5.37 -1.23 2.35; Si -2.68 4.86 2.29; Si 2.71 4.82 2.34; Si -0.02 -4.81 3.59; Si 5.43 2.37 1.07; Ni 1.38 2.90 -5.12; Si 1.27 5.72 -1.82; Ni -1.33 -3.16 -5.16; Si 2.74 1.11 -5.71; Si -2.66 1.12 -5.78; Ni 4.13 4.02 -2.94; Si 2.69 3.59 4.70; Si -2.55 -5.98 -0.06; Si -2.68 3.63 4.68; Si -2.69 0.06 5.93; Si 5.38 1.21 3.53; Si 2.69 0.02 5.98; Si -2.72 -4.83 3.52; Si 2.70 -4.81 3.56; Si 0.00 4.76 -4.56; Ni 1.38 -0.65 -6.43; Si -5.42 -3.66 0.99; Si 5.48 2.17 -3.26; Si 5.51 3.72 -1.16; Ni -1.36 -1.79 6.44; Ni 4.04 1.81 5.32; Ni 1.36 -5.52 -3.96; Ni 1.36 -4.18 5.36; Ni -1.32 5.43 4.17; Ni -4.04 -5.43 1.69; Si -5.31 -1.31 -4.55; Si 2.74 4.72 -4.57; Ni -4.02 2.88 -5.18; Si -2.69 4.74 -4.65; Si -5.36 -3.80 -3.26; Si 0.04 -2.49 -6.93; Si -5.40 -2.43 4.67; Si -0.02 2.46 7.17; Si 0.04 -4.91 -5.78; Si 5.38 4.81 2.41; Ni -4.00 -0.67 -6.44; Si 0.03 3.55 -6.91; Ni 4.05 -1.81 6.45; Ni 1.35 4.21 6.46; Si 2.74 -2.48 -6.91; Si -2.66 -2.51 -6.95; Ni -1.32 1.75 -7.57; Ni -4.00 -5.55 -3.92; Ni -4.05 -4.20 5.32; Ni -6.71 -3.07 2.82; Ni 1.35 0.67 7.76; Ni 4.00 5.43 4.18; Si 5.40 1.08 -5.74; Si 0.02 -3.54 7.16; Si 2.70 2.43 7.12; Si 5.38 3.61 4.69; Si -2.67 2.49 7.14; Si 5.38 0.03 5.95; Si -5.37 -4.82 3.51; Ni -6.75 -4.17 -1.25; Si 2.72 -4.89 -5.76; Si -2.69 -4.95 -5.73; Si -5.66 -5.92 -0.04; Si 0.04 -0.02 -8.20; Si -2.65 3.54 -6.93; Si 2.71 3.53 -6.92; Si 5.69 5.97 -0.05; Si 5.21 5.97 -2.37; Si -0.02 -1.15 8.32; Si -2.71 -3.57 7.11; Si 0.00 -5.97 5.93; Si 2.68 -3.56 7.18; Ni -1.32 5.38 -6.43; Si 5.42 4.70 -4.66; Si -2.66 -0.04 -8.19; Si 2.69 -0.03 -8.22; Ni 4.05 1.72 -7.53; Ni -4.03 0.69 7.71; Si -2.71 -1.14 8.22; Ni 1.38 -4.27 -7.56; Si 2.71 -1.18 8.32; Si -2.71 -5.99 5.95; Si 2.71 -5.99 5.96; Ni -1.27 -1.86 -8.69; Ni -6.68 -3.12 -5.12; Si -5.37 -2.49 -6.93; Si -5.33 -4.92 -5.70; Si 5.38 2.45 7.11; Ni 4.08 5.35 -6.45; Ni -1.34 -5.33 7.71; Si 5.41 3.51 -6.96; Ni 1.33 -2.93 8.95; Ni -4.02 -4.30 -7.53; Ni -1.37 3.09 8.94; Si -5.38 -3.59 7.12; Si 0.02 4.84 8.32; Si 0.00 2.39 -9.37; Si 0.03 1.36 9.61; Ni 1.35 4.16 -8.71; Ni 4.05 -1.86 -8.71; Si -5.36 -0.06 -8.20; Si -5.36 -1.18 8.24; Si 2.72 4.84 8.24; Si 2.70 2.36 -9.32; Si 2.66 1.27 9.57; Si -2.64 2.37 -9.37; Si -2.72 4.87 8.32; Si -5.39 -6.00 5.97; Ni -8.06 -6.00 0.02; Si 0.05 -3.65 -9.36; Ni -1.44 -0.46 9.95; Si -2.77 1.41 9.62; Ni 1.32 0.63 -10.05; Si 0.00 6.00 -8.21; Si -7.92 -6.01 -2.24; Ni 6.72 4.24 6.44; Ni -4.03 -2.97 8.92; Ni 4.05 3.05 8.92; Si -2.64 -3.66 -9.29; Si 2.69 -3.63 -9.37; Si -2.65 6.00 -8.20; Si 2.71 5.97 -8.21; Si 0.01 -1.23 -10.55; Si -0.07 -4.61 9.62; Ni 4.15 -0.48 9.94; Ni -4.00 0.60 -10.00; Si -2.65 -1.22 -10.46; Si 2.68 -1.21 -10.50; Si 5.37 4.88 8.22; Si -2.59 -4.72 9.59; Si 5.44 2.36 -9.29; Si 2.72 -4.66 9.61; Si -2.49 -2.44 10.53; Si 5.49 1.30 9.59; Si 1.43 -2.17 11.05; Si -5.38 -3.66 -9.32; Ni -1.31 -5.42 -10.00; Ni 1.45 5.54 9.94; Si 5.43 5.98 -8.19; Si 2.55 3.56 10.64; Si -0.02 4.81 -10.50; Ni -6.74 -5.35 7.76; Si 0.04 -0.19 11.65; Ni -1.33 2.99 -11.18; Ni 1.37 -3.03 -11.18; Si -1.26 3.85 11.05; Ni 6.81 4.16 -8.70; Ni 1.36 1.73 11.64; Si -2.69 4.79 -10.55; Si 2.69 4.78 -10.60; Si 0.03 1.21 -11.89; Si -5.39 -1.25 -10.60; Si 2.68 -0.18 11.67; Si -5.42 -4.76 9.57; Ni -3.95 -3.02 -10.97; Si -2.84 -0.12 11.71; Ni 4.13 3.00 -10.97; Si -2.73 1.24 -11.84; Si -5.53 -2.47 10.64; Si 2.65 1.40 -11.90; Ni -1.39 -0.61 -12.28; Si 5.59 3.58 10.53; Si 5.42 4.80 -10.46; Ni -1.48 -4.18 11.96; Si -0.04 -4.79 -11.84; Ni -4.18 1.84 11.96; Ni 3.94 -0.47 -12.20; Si -5.31 -0.31 11.83; Si -2.69 -4.79 -11.77; Si 5.39 1.24 -11.77; Si -0.01 5.84 11.67; Si -0.14 -2.51 12.81; Si 2.73 -4.81 -11.89; Ni 6.64 5.56 9.95; Ni -6.76 -5.39 -10.05; Si -2.65 5.83 11.65; Si 0.29 3.50 12.85; Si -2.95 -2.42 12.84; Si 2.77 5.72 11.83; Si 2.98 -2.52 12.85; Ni 1.24 5.55 -12.20; Si -2.83 3.52 12.81; Ni 2.67 3.57 -12.83; Si -5.43 -4.62 -11.90; Ni -6.71 -4.29 11.64; Si 5.24 5.90 11.71; Ni -5.41 -2.45 -12.83; Si 5.13 3.60 12.84; Ni 6.69 5.41 -12.28"}, "run_times": ["relaxations with the learned potential PET-MAD, which propose the guest's sites, 3 runs (96 to 252 atoms): 63 to 1,057 s each on 16 vCPUs (AMD EPYC, Intel Xeon).", "r²SCAN relaxation, 2 runs (96 atoms): 52 to 147 s each on 8 vCPUs (AMD EPYC, Intel Xeon).", "r²SCAN single point, with a search for lower electronic states, in the DFT code, 2 runs (96 atoms): 416 to 923 s each on 8 vCPUs (AMD EPYC, Intel Xeon).", "PBEsol stresses of the perfect crystal, for its lattice, in the DFT code (3 atoms): 6 s on 16 vCPUs (AMD EPYC).", "PBEsol single point, with a search for lower electronic states, in the DFT code, 2 runs (96 atoms): 155 to 183 s each on 8 vCPUs (AMD EPYC, Intel Xeon).", "RPBE stresses of the perfect crystal, for its lattice, in the DFT code (3 atoms): 6 s on 16 vCPUs (AMD EPYC).", "RPBE single point, with a search for lower electronic states, in the DFT code, 2 runs (96 atoms): 210 to 476 s each on 8 vCPUs (AMD EPYC, Intel Xeon).", "r²SCAN relaxation, 2 runs (252 atoms): 16 to 18 s each on one H200.", "r²SCAN relaxation, 17 runs (252 atoms): 138 to 859 s each on 16 vCPUs (AMD EPYC, Intel Xeon).", "r²SCAN single point, with a search for lower electronic states, in the DFT code, 7 runs (252 atoms): 50 to 87 s each on one H200.", "r²SCAN single point, with a search for lower electronic states, in the DFT code, 3 runs (252 atoms): 938 to 1,568 s each on 32 vCPUs (Intel Xeon).", "PBEsol single point, with a search for lower electronic states, in the DFT code (252 atoms): 643 s on 16 vCPUs (Intel Xeon).", "PBEsol single point, with a search for lower electronic states, in the DFT code, 2 runs (252 atoms): 28 to 39 s each on one H200.", "RPBE single point, with a search for lower electronic states, in the DFT code (252 atoms): 581 s on 16 vCPUs (Intel Xeon).", "RPBE single point, with a search for lower electronic states, in the DFT code, 3 runs (252 atoms): 31 to 43 s each on one H100.", "r²SCAN single point, with a search for lower electronic states, in the DFT code (252 atoms): 92 s on one H100.", "PBEsol single point, with a search for lower electronic states, in the DFT code, 2 runs (252 atoms): 38 to 39 s each on one H100.", "RPBE single point, with a search for lower electronic states, in the DFT code (252 atoms): 37 s on one H200."]}